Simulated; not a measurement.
{"formula": "BiSbTeO6", "space_group": "P-31c", "property": "spin–orbit splittings at the band edges", "method": {"name": "r²SCAN with spin–orbit coupling", "program": "dft", "known_error": "In our tests on 11 semiconductors with no atom heavier than tellurium, r²SCAN's split-off energies were typically 5% under the measured ones (in Carrier and Wei, arXiv:cond-mat/0403409), while its gaps are usually too narrow, and its spin splittings have had only one test against measurement (Sakano et al., arXiv:1205.3005)."}, "notes": ["The bands, and so the gap, were made self-consistent with spin–orbit coupling, with no atom moved.", "The crystal has an inversion, which with time reversal keeps every level twofold, so no band's spins are split.", "Coordinates of k are in the reciprocal axes of the conventional cell.", "The remaining notes are on the crystal's structure and ground state.", "The gap in r²SCAN is typically 20 to 30% too narrow, by our tests.", "With spin–orbit coupling a gap in r²SCAN is usually too narrow, so it needn't be nearer the real one than the gap without."], "values": {"r²SCAN_gap_without_the_coupling_eV": 1.73, "r²SCAN_gap_with_the_coupling_eV": 1.33, "valence_top_at": "Γ", "conduction_bottom_at": "near k = (0.33, 0.33, 0.12)", "valence_spin_splitting_meV": 0, "valence_spin_splitting_coefficient_α_eV_Å": 0, "conduction_spin_splitting_meV": 0, "conduction_spin_splitting_coefficient_α_eV_Å": 0}, "structure": {"cell": {"a": 5.536, "c": 9.78}, "sites": [["Bi", "2b", 0, 0, 0], ["Sb", "2c", "1/3", "2/3", 0.25], ["Te", "2d", "2/3", "1/3", 0.25], ["O", "12i", 0.0256, 0.3723, 0.1377]], "relaxed_in": "r²SCAN", "starting_structure": "a calculated one from the Alexandria database"}, "ground_state": {"method": "r²SCAN", "program": "dft", "energy_above_hull_meV_per_atom": 169, "magnetic_order": "none"}, "notes_on_the_results": {"notes": ["Without the coupling, neither edge is a threefold level that lies clear of the other bands, so no split-off energy is given."]}, "run_times": {"this_property": ["r²SCAN+SOC single point with band energies (18 atoms, 48 k-points, with a search for the band edges over many further k-points): 11 s on 16 vCPUs (AMD EPYC)."]}}